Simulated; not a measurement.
{"material": "amorphous MgZnO₂ on Si", "family": "amorphous insulators on silicon, germanium and other cubic channels", "design": {"channel": "Si", "host": "Zn", "guest": "Mg", "share": 0.5, "nitrogen": 0}, "what": "one periodic stack of amorphous MgZnO₂ and Si(001), with two interfaces", "formula": "Mg38Zn38O92Si88", "method": "A stack is periodic, with two abrupt interfaces on Si(001), and has no native oxide, interlayer, hydrogen or fixed charge. The insulator has just enough extra anions to take the electrons of the faces' cut bonds. The insulator was melted and quenched between the faces by the learned potential PET-MAD, with every mass set to 25 u, under restraints that keep the channel whole, its back bonds free of anions, the anions apart and the film unpolarised. Then r²SCAN relaxed it for up to about eight steps at one k-point, with the channel's inner planes held, and lined up the two sides by the potentials at their atoms. The insulator's edges are medians over 6 cells of the glass alone, which PET-MAD quenched and r²SCAN relaxed. They are from PBE0 with 1/ε∞ of exact exchange, in one snapshot of PET-MAD's zero-point and 300 K vibrations. The channel's edges are HSE06's at r²SCAN's lattice, with the valence edge raised as spin–orbit coupling raises r²SCAN's. The code is our DFT code, but for the channel's lattice and spin–orbit shift and the glass's ε∞, which are VASP's.", "check_against_measurements": {"summary": "This method failed its check, against internal photoemission from one group on 12 channels and photoemission from seven groups on silicon. Between channels, a change in the insulator's conduction edge over the channel's valence edge was 0.68 eV off (root mean square), where 0.5 was allowed and predicting no change gives 0.70. A change of insulator was 0.69 eV off for electrons, against 0.64, and 0.87 for holes, against 0.92. Without silica, both were about twice as far off as predicting no change. Against internal photoemission, the conduction edges of insulators other than silica lay 0.5 eV too low on silicon, on average, and 0.5 eV too high on germanium. Barriers for holes were 0.7 eV too high on average, and Al₂O₃'s and HfO₂'s on silicon 0.9 to 2.3 eV too high. Nine of the alloy channels weren't compared, SiGe among them. The channel's gap, which the barrier for electrons subtracts, is unchecked, as are the density, the permittivity and the bonds.", "properties": {}}, "caveats": ["The potential feels no long-range field, and it sets where the ions near the interface end up, and so the interface's dipole. Melting eight pairs again in r²SCAN moved their mean barriers by up to 0.7 eV, and the standard errors leave that out.", "A stack has a gap if r²SCAN gives it over 0.3 eV at its one k-point. The others are averaged in, and the mean is unsound if they are the majority.", "By our own rule, a cell is partly crystallised if its cations' strongest Bragg peak is over half a perfect crystal's. Glassy ones have 0.15 to 0.4 of it, and some lie between.", "The hybrid's gaps of these glasses can miss those of real films by about 2 eV either way. Silica's is 9.9 eV against a measured 8.9 (Afanas'ev and Stesmans, 2000)."], "against_photoemission": "This very pair wasn't compared. In the check's MgO on Si, the insulator's conduction edge over the channel's valence edge is 0.80 eV below one group's measured value, and the barrier for holes is 0.31 eV above what follows from that group's gap of the insulator. This design may miss by another amount.", "this_stack": {"electron_barrier_ev": 0.161, "hole_barrier_ev": 2.75, "r2scan_gap_at_one_k_point_ev": 0.972}, "mean_of_all_stacks": {"electron_barrier_ev": -0.183, "hole_barrier_ev": 3.095, "percent_with_a_gap": 50.0}, "partly_crystallised": false, "strongest_bragg_peak_of_the_cations": 0.152, "mean_atom_of_the_channel_faces": {"bonds_to_insulator_anions": 2.0, "bonds_to_insulator_cations": 0.0, "bonds_along_the_face": 0.0, "share_with_under_four_bonds": 0.0}, "largest_force_left_ev_angstrom": 0.058, "quench_ps": 14.7, "structure_from_learned_potential": {"lattice_angstrom": [[10.88, 0.0, 0.0], [0.0, 10.88, 0.0], [0.0, 0.0, 33.075]], "sites_fractional": [["Si", 0.026, 0.0198, 0.4135], ["Si", 0.2313, 0.2343, 0.4119], ["Si", 0.0168, 0.5121, 0.413], ["Si", 0.2276, 0.7225, 0.4169], ["Si", 0.5205, 0.0277, 0.4071], ["Si", 0.7321, 0.2334, 0.41], ["Si", 0.5342, 0.5258, 0.4122], ["Si", 0.7351, 0.7447, 0.4092], ["Si", 0.1257, 0.376, 0.3709], ["Si", 0.3726, 0.1314, 0.3695], ["Si", 0.1299, 0.8718, 0.3736], ["Si", 0.3735, 0.6216, 0.3741], ["Si", 0.6286, 0.3782, 0.37], ["Si", 0.8798, 0.1243, 0.3721], ["Si", 0.6234, 0.8787, 0.3675], ["Si", 0.8784, 0.6269, 0.3719], ["Si", 0.9996, 0.2513, 0.3297], ["Si", 0.2507, 0.9979, 0.33], ["Si", 0.0023, 0.7526, 0.3304], ["Si", 0.2526, 0.4997, 0.33], ["Si", 0.5002, 0.2547, 0.329], ["Si", 0.7543, 0.0025, 0.3289], ["Si", 0.4949, 0.7485, 0.3298], ["Si", 0.7542, 0.5028, 0.3293], ["Si", 0.125, 0.125, 0.2878], ["Si", 0.375, 0.375, 0.2878], ["Si", 0.125, 0.625, 0.2878], ["Si", 0.375, 0.875, 0.2878], ["Si", 0.625, 0.125, 0.2878], ["Si", 0.875, 0.375, 0.2878], ["Si", 0.625, 0.625, 0.2878], ["Si", 0.875, 0.875, 0.2878], ["Si", 0.0, 0.0, 0.2467], ["Si", 0.25, 0.25, 0.2467], ["Si", 0.0, 0.5, 0.2467], ["Si", 0.25, 0.75, 0.2467], ["Si", 0.5, 0.0, 0.2467], ["Si", 0.75, 0.25, 0.2467], ["Si", 0.5, 0.5, 0.2467], ["Si", 0.75, 0.75, 0.2467], ["Si", 0.125, 0.375, 0.2056], ["Si", 0.375, 0.125, 0.2056], ["Si", 0.125, 0.875, 0.2056], ["Si", 0.375, 0.625, 0.2056], ["Si", 0.625, 0.375, 0.2056], ["Si", 0.875, 0.125, 0.2056], ["Si", 0.625, 0.875, 0.2056], ["Si", 0.875, 0.625, 0.2056], ["Si", 0.0, 0.25, 0.1645], ["Si", 0.25, 0.0, 0.1645], ["Si", 0.0, 0.75, 0.1645], ["Si", 0.25, 0.5, 0.1645], ["Si", 0.5, 0.25, 0.1645], ["Si", 0.75, 0.0, 0.1645], ["Si", 0.5, 0.75, 0.1645], ["Si", 0.75, 0.5, 0.1645], ["Si", 0.125, 0.125, 0.1234], ["Si", 0.375, 0.375, 0.1234], ["Si", 0.125, 0.625, 0.1234], ["Si", 0.375, 0.875, 0.1234], ["Si", 0.625, 0.125, 0.1234], ["Si", 0.875, 0.375, 0.1234], ["Si", 0.625, 0.625, 0.1234], ["Si", 0.875, 0.875, 0.1234], ["Si", 0.0023, 0.9969, 0.0826], ["Si", 0.249, 0.2499, 0.0807], ["Si", 0.9989, 0.499, 0.0803], ["Si", 0.2514, 0.7499, 0.0815], ["Si", 0.4995, 0.0012, 0.0811], ["Si", 0.749, 0.2517, 0.0806], ["Si", 0.5041, 0.4987, 0.0829], ["Si", 0.7529, 0.7461, 0.0816], ["Si", 0.1232, 0.3767, 0.0379], ["Si", 0.3755, 0.1238, 0.0387], ["Si", 0.1254, 0.8719, 0.0399], ["Si", 0.383, 0.6258, 0.0423], ["Si", 0.6251, 0.3794, 0.0387], ["Si", 0.8749, 0.1199, 0.0418], ["Si", 0.6288, 0.8757, 0.0417], ["Si", 0.8731, 0.6189, 0.0375], ["Si", 0.0172, 0.2203, 0.0005], ["Si", 0.2293, 0.0157, 0.9984], ["Si", 0.9832, 0.7633, 0.9987], ["Si", 0.2758, 0.4882, 0.0011], ["Si", 0.4776, 0.2752, 0.9995], ["Si", 0.7746, 0.9739, 0.0004], ["Si", 0.5246, 0.7356, 0.001], ["Si", 0.725, 0.5205, 0.9934], ["O", 0.4234, 0.9677, 0.679], ["Zn", 0.1781, 0.3502, 0.5016], ["O", 0.0069, 0.7061, 0.7474], ["Mg", 0.1033, 0.385, 0.6658], ["O", 0.4378, 0.5522, 0.5427], ["O", 0.5952, 0.8717, 0.8731], ["O", 0.2536, 0.2512, 0.894], ["O", 0.8282, 0.2476, 0.7871], ["Zn", 0.6254, 0.1247, 0.9214], ["Mg", 0.0338, 0.8062, 0.5675], ["O", 0.9354, 0.7203, 0.5216], ["Zn", 0.9949, 0.2612, 0.8043], ["Zn", 0.5167, 0.1001, 0.7161], ["O", 0.5282, 0.2337, 0.9561], ["O", 0.6472, 0.0025, 0.7446], ["Mg", 0.7641, 0.0127, 0.6986], ["O", 0.7778, 0.7092, 0.8912], ["O", 0.3331, 0.3595, 0.8172], ["Zn", 0.5963, 0.8381, 0.7644], ["Zn", 0.751, 0.8265, 0.8461], ["Zn", 0.2673, 0.5852, 0.6912], ["Mg", 0.805, 0.6208, 0.5486], ["O", 0.3965, 0.2146, 0.741], ["O", 0.2279, 0.9308, 0.7499], ["Zn", 0.8948, 0.5982, 0.7201], ["O", 0.7939, 0.2195, 0.5432], ["Mg", 0.6447, 0.1153, 0.5392], ["Zn", 0.2759, 0.6058, 0.5454], ["Zn", 0.9304, 0.7697, 0.9066], ["Zn", 0.124, 0.6088, 0.7774], ["O", 0.6782, 0.7039, 0.5825], ["Mg", 0.3226, 0.3495, 0.6214], ["O", 0.7722, 0.2063, 0.896], ["Mg", 0.4371, 0.4797, 0.851], ["Zn", 0.2281, 0.1169, 0.8545], ["Zn", 0.2134, 0.6901, 0.8556], ["O", 0.2818, 0.2826, 0.4553], ["O", 0.9946, 0.1512, 0.6081], ["O", 0.3043, 0.7902, 0.8962], ["Zn", 0.2675, 0.7719, 0.6243], ["O", 0.7342, 0.7449, 0.7908], ["O", 0.1673, 0.6835, 0.5818], ["O", 0.7739, 0.6391, 0.6736], ["Zn", 0.1078, 0.0562, 0.5014], ["O", 0.6294, 0.6411, 0.4203], ["Mg", 0.5267, 0.5932, 0.5955], ["Zn", 0.9946, 0.0009, 0.8465], ["Mg", 0.0104, 0.1003, 0.7213], ["O", 0.5023, 0.727, 0.7243], ["O", 0.7663, 0.2908, 0.4535], ["O", 0.5242, 0.5814, 0.8094], ["O", 0.6289, 0.1265, 0.4184], ["O", 0.0224, 0.4202, 0.8989], ["Zn", 0.3612, 0.8909, 0.4878], ["O", 0.2433, 0.564, 0.9608], ["Mg", 0.6251, 0.7528, 0.9183], ["O", 0.7644, 0.5028, 0.7482], ["O", 0.4926, 0.406, 0.6068], ["Mg", 0.0714, 0.5259, 0.5795], ["O", 0.9542, 0.4404, 0.6909], ["O", 0.0029, 0.9639, 0.5391], ["O", 0.7583, 0.4677, 0.9485], ["Zn", 0.6378, 0.5791, 0.7101], ["Mg", 0.0879, 0.8566, 0.7141], ["Mg", 0.9538, 0.518, 0.8515], ["Zn", 0.9188, 0.1078, 0.5551], ["O", 0.077, 0.4456, 0.8096], ["O", 0.7692, 0.8143, 0.4509], ["O", 0.295, 0.2832, 0.5421], ["O", 0.4806, 0.7889, 0.9568], ["Mg", 0.5983, 0.3285, 0.6498], ["Mg", 0.3503, 0.8464, 0.7168], ["O", 0.6036, 0.1603, 0.6688], ["O", 0.5525, 0.4364, 0.6945], ["O", 0.9774, 0.9463, 0.9059], ["Mg", 0.271, 0.0416, 0.6553], ["O", 0.293, 0.1725, 0.6157], ["O", 0.2577, 0.9648, 0.9535], ["O", 0.2839, 0.7583, 0.4604], ["O", 0.1288, 0.1253, 0.9904], ["Mg", 0.7021, 0.2854, 0.8446], ["Mg", 0.8341, 0.3354, 0.7328], ["O", 0.7167, 0.9549, 0.5211], ["O", 0.6307, 0.6376, 0.9826], ["O", 0.2794, 0.5356, 0.8799], ["O", 0.7785, 0.4626, 0.8482], ["Mg", 0.1564, 0.8933, 0.9085], ["O", 0.254, 0.7101, 0.7999], ["Zn", 0.5372, 0.7936, 0.6669], ["Mg", 0.8604, 0.3502, 0.9206], ["Mg", 0.1965, 0.3936, 0.8576], ["Zn", 0.2567, 0.1036, 0.7585], ["Zn", 0.6626, 0.5036, 0.8935], ["O", 0.1126, 0.2179, 0.7568], ["O", 0.113, 0.0198, 0.6809], ["Zn", 0.3982, 0.6293, 0.7722], ["O", 0.2219, 0.9358, 0.6068], ["O", 0.4366, 0.7106, 0.6282], ["O", 0.0429, 0.6659, 0.8727], ["Mg", 0.6036, 0.8551, 0.558], ["O", 0.8981, 0.5234, 0.5891], ["O", 0.2879, 0.0318, 0.5137], ["O", 0.3723, 0.3786, 0.9883], ["Mg", 0.7936, 0.3752, 0.5721], ["O", 0.1401, 0.5116, 0.5221], ["Mg", 0.1438, 0.2352, 0.5795], ["Zn", 0.7433, 0.0861, 0.7887], ["O", 0.7613, 0.4625, 0.5207], ["O", 0.7316, 0.0224, 0.9561], ["Mg", 0.7866, 0.775, 0.6316], ["Zn", 0.7053, 0.5615, 0.8005], ["O", 0.9441, 0.8409, 0.6169], ["Zn", 0.6393, 0.3752, 0.4886], ["O", 0.5092, 0.7951, 0.5083], ["O", 0.8766, 0.8677, 0.9889], ["Mg", 0.5079, 0.0073, 0.8406], ["O", 0.55, 0.3587, 0.8753], ["Zn", 0.0228, 0.6042, 0.4906], ["Zn", 0.4476, 0.2313, 0.8032], ["O", 0.1134, 0.6243, 0.4292], ["Mg", 0.5545, 0.0241, 0.6363], ["Zn", 0.4535, 0.3655, 0.5507], ["Mg", 0.1067, 0.5707, 0.9221], ["Zn", 0.8785, 0.8336, 0.7698], ["Mg", 0.6252, 0.8935, 0.4753], ["Zn", 0.8709, 0.0756, 0.9198], ["O", 0.9748, 0.4577, 0.4569], ["O", 0.5383, 0.2472, 0.5142], ["O", 0.919, 0.9412, 0.7265], ["O", 0.4813, 0.9817, 0.4521], ["O", 0.6004, 0.1536, 0.8189], ["Mg", 0.8476, 0.4991, 0.6453], ["O", 0.5112, 0.4846, 0.4596], ["O", 0.6769, 0.9003, 0.6559], ["O", 0.8488, 0.9563, 0.8176], ["Mg", 0.0465, 0.9829, 0.6271], ["O", 0.3443, 0.08, 0.8129], ["Zn", 0.8745, 0.2192, 0.6438], ["O", 0.7635, 0.3479, 0.629], ["Mg", 0.881, 0.886, 0.4975], ["O", 0.5247, 0.6177, 0.8931], ["O", 0.0474, 0.1801, 0.8536], ["O", 0.4696, 0.072, 0.8965], ["O", 0.2253, 0.7494, 0.6851], ["O", 0.1416, 0.3918, 0.6087], ["Mg", 0.2122, 0.3671, 0.7734], ["O", 0.8625, 0.1796, 0.6993], ["O", 0.4627, 0.8595, 0.8034], ["Zn", 0.4922, 0.6295, 0.4931], ["Mg", 0.375, 0.1865, 0.4964], ["Mg", 0.8918, 0.3244, 0.4943], ["O", 0.9613, 0.2364, 0.9541], ["O", 0.0306, 0.715, 0.9546], ["Zn", 0.4061, 0.3727, 0.7145], ["Zn", 0.0854, 0.2476, 0.9106], ["O", 0.9906, 0.977, 0.4586], ["O", 0.524, 0.0143, 0.5775], ["O", 0.1308, 0.1264, 0.4234], ["Mg", 0.2804, 0.8938, 0.8057], ["O", 0.0474, 0.2315, 0.5181], ["Zn", 0.5074, 0.7356, 0.8441], ["Zn", 0.4077, 0.924, 0.9212], ["O", 0.2755, 0.5177, 0.7469], ["Mg", 0.3377, 0.0408, 0.5742], ["Mg", 0.3673, 0.6399, 0.9223], ["O", 0.1636, 0.9449, 0.85], ["Zn", 0.4293, 0.2547, 0.9042], ["O", 0.2767, 0.4156, 0.6752]]}, "structure_after_r2scan": {"lattice_angstrom": [[10.88, 0.0, 0.0], [0.0, 10.88, 0.0], [0.0, 0.0, 33.075]], "sites_fractional": [["Si", 0.0231, 0.0182, 0.4133], ["Si", 0.2261, 0.2339, 0.4121], ["Si", 0.0136, 0.5127, 0.4126], ["Si", 0.2277, 0.717, 0.4171], ["Si", 0.5169, 0.0262, 0.4065], ["Si", 0.7276, 0.2312, 0.4102], ["Si", 0.5299, 0.5257, 0.412], ["Si", 0.7313, 0.7434, 0.4089], ["Si", 0.1223, 0.3755, 0.371], ["Si", 0.3697, 0.132, 0.3699], ["Si", 0.1296, 0.8703, 0.3746], ["Si", 0.3714, 0.6196, 0.3734], ["Si", 0.6264, 0.3775, 0.3704], ["Si", 0.8773, 0.1235, 0.3725], ["Si", 0.6212, 0.8779, 0.3673], ["Si", 0.8761, 0.627, 0.372], ["Si", 0.9978, 0.2496, 0.3296], ["Si", 0.2494, 0.9969, 0.3301], ["Si", 0.0021, 0.7517, 0.3304], ["Si", 0.2504, 0.4979, 0.3296], ["Si", 0.499, 0.2537, 0.329], ["Si", 0.7529, 0.0017, 0.3288], ["Si", 0.4939, 0.7474, 0.3294], ["Si", 0.7526, 0.5017, 0.3293], ["Si", 0.125, 0.125, 0.2878], ["Si", 0.375, 0.375, 0.2878], ["Si", 0.125, 0.625, 0.2878], ["Si", 0.375, 0.875, 0.2878], ["Si", 0.625, 0.125, 0.2878], ["Si", 0.875, 0.375, 0.2878], ["Si", 0.625, 0.625, 0.2878], ["Si", 0.875, 0.875, 0.2878], ["Si", 0.0, 0.0, 0.2467], ["Si", 0.25, 0.25, 0.2467], ["Si", 0.0, 0.5, 0.2467], ["Si", 0.25, 0.75, 0.2467], ["Si", 0.5, 0.0, 0.2467], ["Si", 0.75, 0.25, 0.2467], ["Si", 0.5, 0.5, 0.2467], ["Si", 0.75, 0.75, 0.2467], ["Si", 0.125, 0.375, 0.2056], ["Si", 0.375, 0.125, 0.2056], ["Si", 0.125, 0.875, 0.2056], ["Si", 0.375, 0.625, 0.2056], ["Si", 0.625, 0.375, 0.2056], ["Si", 0.875, 0.125, 0.2056], ["Si", 0.625, 0.875, 0.2056], ["Si", 0.875, 0.625, 0.2056], ["Si", 0.0, 0.25, 0.1645], ["Si", 0.25, 0.0, 0.1645], ["Si", 0.0, 0.75, 0.1645], ["Si", 0.25, 0.5, 0.1645], ["Si", 0.5, 0.25, 0.1645], ["Si", 0.75, 0.0, 0.1645], ["Si", 0.5, 0.75, 0.1645], ["Si", 0.75, 0.5, 0.1645], ["Si", 0.125, 0.125, 0.1234], ["Si", 0.375, 0.375, 0.1234], ["Si", 0.125, 0.625, 0.1234], ["Si", 0.375, 0.875, 0.1234], ["Si", 0.625, 0.125, 0.1234], ["Si", 0.875, 0.375, 0.1234], ["Si", 0.625, 0.625, 0.1234], ["Si", 0.875, 0.875, 0.1234], ["Si", 0.0022, 0.9969, 0.0826], ["Si", 0.2489, 0.2496, 0.0807], ["Si", 0.9989, 0.4988, 0.0807], ["Si", 0.2511, 0.7503, 0.0817], ["Si", 0.4992, 0.0016, 0.0815], ["Si", 0.7492, 0.2515, 0.0809], ["Si", 0.5037, 0.4993, 0.083], ["Si", 0.7524, 0.7463, 0.0817], ["Si", 0.1228, 0.377, 0.038], ["Si", 0.3755, 0.1236, 0.0387], ["Si", 0.1257, 0.8722, 0.0398], ["Si", 0.3814, 0.626, 0.0425], ["Si", 0.6251, 0.379, 0.039], ["Si", 0.8741, 0.1199, 0.0417], ["Si", 0.6275, 0.8762, 0.0419], ["Si", 0.8733, 0.6188, 0.0378], ["Si", 0.018, 0.2196, 0.001], ["Si", 0.2293, 0.0161, 0.9986], ["Si", 0.9826, 0.7639, 0.9994], ["Si", 0.2754, 0.4879, 0.0014], ["Si", 0.477, 0.2761, 0.0002], ["Si", 0.7741, 0.9731, 0.0006], ["Si", 0.5237, 0.735, 0.0016], ["Si", 0.7245, 0.5208, 0.9944], ["O", 0.414, 0.9627, 0.679], ["Zn", 0.1657, 0.3498, 0.5016], ["O", 0.9981, 0.7063, 0.7483], ["Mg", 0.1024, 0.3984, 0.6676], ["O", 0.4216, 0.5568, 0.5432], ["O", 0.5898, 0.8708, 0.8742], ["O", 0.2514, 0.2533, 0.8942], ["O", 0.8241, 0.2479, 0.7879], ["Zn", 0.6251, 0.1269, 0.9221], ["Mg", 0.0182, 0.8012, 0.5678], ["O", 0.9188, 0.7175, 0.5224], ["Zn", 0.991, 0.2632, 0.8047], ["Zn", 0.5095, 0.0981, 0.7162], ["O", 0.5284, 0.2357, 0.9567], ["O", 0.6398, 0.001, 0.7451], ["Mg", 0.7559, 0.0107, 0.6991], ["O", 0.7788, 0.7154, 0.8921], ["O", 0.3292, 0.36, 0.8171], ["Zn", 0.5887, 0.8374, 0.7657], ["Zn", 0.7481, 0.8309, 0.8476], ["Zn", 0.3039, 0.5906, 0.6844], ["Mg", 0.7865, 0.6186, 0.5492], ["O", 0.3916, 0.2132, 0.741], ["O", 0.2186, 0.9328, 0.7507], ["Zn", 0.8871, 0.5979, 0.7212], ["O", 0.7819, 0.2165, 0.5445], ["Mg", 0.6335, 0.1141, 0.538], ["Zn", 0.2573, 0.6015, 0.5456], ["Zn", 0.9319, 0.773, 0.9077], ["Zn", 0.1233, 0.6103, 0.7744], ["O", 0.6588, 0.7018, 0.5844], ["Mg", 0.3115, 0.3435, 0.6182], ["O", 0.7721, 0.207, 0.8964], ["Mg", 0.4339, 0.4781, 0.8517], ["Zn", 0.2252, 0.1198, 0.8545], ["Zn", 0.2118, 0.69, 0.855], ["O", 0.2719, 0.2838, 0.4562], ["O", 0.9809, 0.1445, 0.6081], ["O", 0.3048, 0.7915, 0.8953], ["Zn", 0.2456, 0.7658, 0.6271], ["O", 0.7276, 0.7465, 0.7924], ["O", 0.1513, 0.678, 0.5835], ["O", 0.7646, 0.6362, 0.6751], ["Zn", 0.0974, 0.0543, 0.5013], ["O", 0.6261, 0.6398, 0.4207], ["Mg", 0.509, 0.5893, 0.5972], ["Zn", 0.9919, 0.0032, 0.847], ["Mg", 0.0037, 0.1003, 0.7216], ["O", 0.4926, 0.7255, 0.7259], ["O", 0.7585, 0.2877, 0.4542], ["O", 0.5189, 0.5819, 0.8105], ["O", 0.6255, 0.1235, 0.4191], ["O", 0.0212, 0.422, 0.8987], ["Zn", 0.3538, 0.892, 0.4868], ["O", 0.2427, 0.5628, 0.9608], ["Mg", 0.6249, 0.7509, 0.9189], ["O", 0.7578, 0.5016, 0.7499], ["O", 0.4852, 0.4022, 0.6058], ["Mg", 0.0542, 0.521, 0.5803], ["O", 0.9472, 0.4404, 0.692], ["O", 0.9935, 0.9601, 0.5392], ["O", 0.7567, 0.4677, 0.9492], ["Zn", 0.631, 0.5747, 0.7119], ["Mg", 0.0792, 0.8549, 0.715], ["Mg", 0.9512, 0.5215, 0.8519], ["Zn", 0.9057, 0.1024, 0.5551], ["O", 0.0741, 0.4489, 0.8091], ["O", 0.7641, 0.8124, 0.451], ["O", 0.2838, 0.29, 0.5432], ["O", 0.479, 0.7875, 0.9574], ["Mg", 0.5878, 0.326, 0.6505], ["Mg", 0.3385, 0.8451, 0.7181], ["O", 0.5958, 0.1563, 0.6686], ["O", 0.545, 0.4339, 0.6954], ["O", 0.9796, 0.95, 0.9067], ["Mg", 0.2608, 0.0377, 0.6552], ["O", 0.2794, 0.1661, 0.6145], ["O", 0.2597, 0.9646, 0.9538], ["O", 0.2919, 0.7456, 0.4608], ["O", 0.1291, 0.1255, 0.9897], ["Mg", 0.7003, 0.2845, 0.8449], ["Mg", 0.8283, 0.3351, 0.7337], ["O", 0.7081, 0.9534, 0.5207], ["O", 0.6306, 0.6378, 0.9836], ["O", 0.277, 0.5369, 0.8799], ["O", 0.7753, 0.4636, 0.8495], ["Mg", 0.1587, 0.8969, 0.9082], ["O", 0.2503, 0.7091, 0.7988], ["Zn", 0.525, 0.7901, 0.6686], ["Mg", 0.8601, 0.3517, 0.9208], ["Mg", 0.1926, 0.3954, 0.8577], ["Zn", 0.2511, 0.1051, 0.7596], ["Zn", 0.6564, 0.4969, 0.8953], ["O", 0.1074, 0.2194, 0.7571], ["O", 0.1031, 0.017, 0.6808], ["Zn", 0.3943, 0.6246, 0.7723], ["O", 0.2124, 0.9287, 0.6073], ["O", 0.4138, 0.6809, 0.6388], ["O", 0.0422, 0.6681, 0.8731], ["Mg", 0.5951, 0.8541, 0.5571], ["O", 0.8809, 0.5238, 0.59], ["O", 0.2785, 0.0313, 0.5138], ["O", 0.3716, 0.3787, 0.9883], ["Mg", 0.778, 0.3726, 0.5731], ["O", 0.1212, 0.509, 0.5229], ["Mg", 0.1281, 0.2317, 0.5797], ["Zn", 0.7382, 0.0861, 0.7886], ["O", 0.7504, 0.4591, 0.5212], ["O", 0.7307, 0.0222, 0.9563], ["Mg", 0.7741, 0.7698, 0.6327], ["Zn", 0.7006, 0.5625, 0.8023], ["O", 0.9311, 0.8375, 0.6176], ["Zn", 0.6289, 0.3756, 0.4871], ["O", 0.4997, 0.7954, 0.5088], ["O", 0.8755, 0.8668, 0.9888], ["Mg", 0.504, 0.0082, 0.8414], ["O", 0.5467, 0.3563, 0.8756], ["Zn", 0.002, 0.5992, 0.4913], ["Zn", 0.4438, 0.2311, 0.803], ["O", 0.1113, 0.6222, 0.4296], ["Mg", 0.5452, 0.0201, 0.6365], ["Zn", 0.4453, 0.3701, 0.5491], ["Mg", 0.1056, 0.5718, 0.9223], ["Zn", 0.8703, 0.8342, 0.7706], ["Mg", 0.6173, 0.8881, 0.4749], ["Zn", 0.8708, 0.0768, 0.9207], ["O", 0.9657, 0.4571, 0.4561], ["O", 0.5272, 0.2477, 0.514], ["O", 0.9107, 0.941, 0.7271], ["O", 0.4753, 0.9768, 0.451], ["O", 0.5971, 0.1538, 0.8191], ["Mg", 0.8376, 0.4956, 0.6467], ["O", 0.5006, 0.4864, 0.4595], ["O", 0.6641, 0.8947, 0.6567], ["O", 0.8456, 0.9584, 0.8183], ["Mg", 0.035, 0.9787, 0.6274], ["O", 0.341, 0.0809, 0.8132], ["Zn", 0.8662, 0.2167, 0.6447], ["O", 0.7542, 0.345, 0.6304], ["Mg", 0.8727, 0.884, 0.4968], ["O", 0.5237, 0.6159, 0.8942], ["O", 0.0458, 0.1832, 0.8538], ["O", 0.4694, 0.0736, 0.8972], ["O", 0.2149, 0.7466, 0.687], ["O", 0.1253, 0.3874, 0.6097], ["Mg", 0.2077, 0.3701, 0.7735], ["O", 0.8537, 0.1787, 0.7003], ["O", 0.4573, 0.8605, 0.8049], ["Zn", 0.463, 0.6338, 0.4911], ["Mg", 0.3618, 0.1898, 0.498], ["Mg", 0.8811, 0.322, 0.4953], ["O", 0.9609, 0.2385, 0.9546], ["O", 0.0307, 0.7146, 0.9555], ["Zn", 0.3949, 0.3735, 0.7151], ["Zn", 0.0844, 0.2499, 0.9112], ["O", 0.9857, 0.9745, 0.4585], ["O", 0.5134, 0.0096, 0.5777], ["O", 0.1272, 0.1249, 0.4242], ["Mg", 0.2758, 0.8946, 0.8061], ["O", 0.0365, 0.2287, 0.5189], ["Zn", 0.503, 0.7352, 0.8452], ["Zn", 0.4104, 0.9239, 0.9217], ["O", 0.278, 0.5149, 0.7439], ["Mg", 0.3266, 0.0331, 0.5741], ["Mg", 0.3657, 0.6416, 0.9226], ["O", 0.1613, 0.9479, 0.8501], ["Zn", 0.4261, 0.2534, 0.9055], ["O", 0.2783, 0.416, 0.6717]]}, "definitions": "The barrier for holes is the channel's valence edge less the insulator's, and that for electrons is the insulator's conduction edge less the channel's. By our own rule, the glass's valence edge passes over one filled level for every 20 anions, which in oxides usually puts it 0.2 to 0.7 eV under the highest, and with nitrogen can put it further. Its conduction edge passes over up to as many empty levels that are spread over fewer than ten atoms.", "run_times": ["r²SCAN and HSE06 on the channel's crystal in our DFT code (8 atoms): 26 s on 16 vCPUs (Intel Xeon).", "melt, quench and vibrations of the glass with PET-MAD, 6 runs (136 atoms): 1,378 to 4,436 s each on 4 vCPUs (AMD EPYC, Intel Xeon).", "r²SCAN relaxation of the glass in our DFT code, 6 runs (136 atoms): 295 to 636 s each on 16 vCPUs (AMD EPYC, Intel Xeon).", "levels of the glass in our DFT code, once with HSE06 and twice with dielectric-dependent PBE0, 6 runs (136 atoms): 418 to 1,185 s each on 16 vCPUs (AMD EPYC, Intel Xeon).", "melt and quench of the insulator on the channel with PET-MAD, 10 runs (256 atoms): 845 to 4,415 s each on 16 vCPUs (AMD EPYC, Intel Xeon).", "r²SCAN relaxation of the stack in our DFT code, 10 runs (256 atoms): 125 to 517 s each on 16 vCPUs (AMD EPYC, Intel Xeon)."]}